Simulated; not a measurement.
{"formula": "Au8Ga2Ge", "space_group": "C2/m", "property": "orbital make-up of the electronic states", "method": {"name": "r²SCAN, with Löwdin's projections of the states", "program": "our DFT code", "known_error": "In our tests on 61 crystals, our DFT code and VASP agreed within 0.05 eV on a centre and 1 point on a share nine times in ten, but another choice of orbitals often changes a share by 10 to 60% of itself, and typically moves a centre by 0.1 eV, or by 0.3 for an early metal's d and 0.7 for a metal's p."}, "notes": ["Our DFT code projects the states on free atoms' orbitals, made orthogonal by Löwdin's method, and our own script averages over energy, so counts and shares are approximate.", "A shell's centre is the mean energy of the middle 80% of its filled states, over all its element's atoms, and its marks are the means around their 10% and 90% points. Its count includes its share of the bonds, so a formally empty shell has one too.", "Energies are from the Fermi level, and states are counted down to −12 eV, or −17 for Ga 4s, Ga 4p, Ge 4s and Ge 4p. A shell may have gaps between its marks, so its centre is a mean and needn't be a level. Weight in a distant band can pull a mark far out, and the centre too.", "Densities of states are of both spins, and are converged to about 5%, except beside narrow peaks and in dips. Those at the Fermi level are averaged over about 0.1 eV, so beside a steep edge they take in its tail.", "The rest of the states lies in shells that aren't named, such as most elements' outer s, or in no orbital, as between the atoms. Most metals' empty p shells aren't projected on, so their neighbours' counts and shares take in part of that weight.", "These states are calculated without spin–orbit coupling, which would split Au 5d."], "values": {"filled_shells": {"Au 5d": {"electrons_per_atom": 9.7, "centre_eV": -4.62, "lower_mark_eV": -6.3, "upper_mark_eV": -2.8}, "Ga 4s": {"electrons_per_atom": 1.4, "centre_eV": -6.54, "lower_mark_eV": -9.5, "upper_mark_eV": -1.2}, "Ga 4p": {"electrons_per_atom": 2.2, "centre_eV": -4.22, "lower_mark_eV": -8.3, "upper_mark_eV": -0.7}, "Ge 4s": {"electrons_per_atom": 1.7, "centre_eV": -8.32, "lower_mark_eV": -11.3, "upper_mark_eV": -1.4}, "Ge 4p": {"electrons_per_atom": 2.6, "centre_eV": -4.32, "lower_mark_eV": -7.9, "upper_mark_eV": -0.9}}, "states_at_the_fermi_level_per_eV_per_atom": 0.28, "mean_states_per_eV_per_atom_in_ranges_from_the_fermi_level": {"−1.5 to 0 eV": 0.3, "−0.3 to 0 eV": 0.27, "0 to 0.3 eV": 0.29, "0 to 1.5 eV": 0.31}, "shares_at_the_fermi_level_percent": {"Au 5d": 20, "Ga 4p": 20, "Ge 4p": 9, "Ga 4s": 7, "Ge 4s": 4, "the rest": 39}, "states_at_the_fermi_level_per_eV_per_atom_of_its_element": {"Au 5d": 0.079, "Ga 4s": 0.11, "Ga 4p": 0.31, "Ge 4s": 0.13, "Ge 4p": 0.29}}, "structure": {"cell": {"a": 15.561, "b": 3.304, "c": 7.757, "beta": 92.93}, "sites": [["Au", "4i", 0.0961, 0, 0.5295], ["Au", "4i", 0.1566, 0, 0.8868], ["Au", "4i", 0.2576, 0, 0.353], ["Au", "4i", 0.4831, 0, 0.7292], ["Ga", "4i", 0.3332, 0, 0.8511], ["Ge", "2a", 0, 0, 0]], "relaxed_in": "r²SCAN", "starting_structure": "a calculated one from the Alexandria database"}, "ground_state": {"method": "r²SCAN", "program": "our DFT code", "energy_above_hull_meV_per_atom": 55, "magnetic_order": "none"}, "notes_on_the_results": {"notes": ["Within 1.5 eV of the Fermi level the density of states, per eV and atom and averaged over about 0.1 eV, is highest (0.36) at −1.05 eV. Within 1.5 eV of the Fermi level it is lowest (0.26) at −0.75 eV."]}, "run_times": {"this_property": ["Our DFT code, r²SCAN single point with density of states (11 atoms, 605 k-points, 3,600-point k-mesh for the density of states): 2.5 min on 16 vCPUs (Intel Xeon)."]}}